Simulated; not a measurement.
{"formula": "Ca2Pd3PtGe4", "space_group": "P-4m2", "property": "optical response and colour of a metal", "method": {"name": "r²SCAN", "program": "dft", "known_error": "In our tests on 21 metals, its reflectance near 633 nm missed the measured one by 4 percentage points in the median, but by 19 to 28 in copper, TiN and AuAl₂, and in an earlier test by 38 in VN."}, "notes": ["The spectrum is that of independent particles, without local fields or spin–orbit coupling. The free electrons' damping isn't calculated, but taken as 0.1 eV. The transitions between bands are smeared by 0.1 eV, and their lifetimes, which would smooth peaks and dips, are left out.", "A reflectance is a flat surface's at normal incidence, and the colour is that of its mirror reflection in daylight. They and ε are means over polarisations. The film is free-standing and has that mean ε, and the sunlight is AM1.5G. The sphere is far smaller than the wavelength, and a value for a range is a mean over photon energy.", "The lowest plasmon is taken as the first energy at which ε₁ rises through zero with an ε₂ under 2, or under 5 if that zero is sharp. The strongest peak of energy loss can lie far higher. Over 8 eV ε₁ often grazes zero, so the plasmon can be many eV wide, and another zero could have counted. Its energy hasn't been tested against measurement."], "values": {"unscreened_plasma_energy_of_free_electrons_eV": 5.15, "least_unscreened_plasma_energy_over_polarisations_eV": 3.16, "polarisation_of_plasmon_and_onset": "across c", "lowest_plasmon_eV": 14.22, "interband_onset_eV": null, "reflectance_percent": {"450 nm": 46, "550 nm": 66, "633 nm": 71, "650 nm": 72}, "permittivity_at_633_nm": {"ε1": -11, "ε2": 11}, "interband_ε2": {"0.5 eV": 51, "0.75 eV": 58, "1 eV": 42, "1.25 eV": 29, "1.5 eV": 18, "2 eV": 10, "3 eV": 4.6, "5 eV": 7.3}, "plasmonic_quality_−ε1/ε2_at_633_nm": 1.0, "colour_CIELAB": {"L*": 85, "a*": -2, "b*": 17, "C*": 18}, "sunlight_absorbed_by_an_opaque_piece_percent": 31, "daylight_through_a_10_nm_film_percent": 42, "width_of_hyperbolic_range_eV": 0.0, "absorption_of_a_small_sphere_in_water_um2_per_um3": {"400 to 700 nm": 36, "700 to 1350 nm": 3.7}, "mean_interband_ε2_from_800_to_2500_nm": 40}, "structure": {"cell": {"a": 4.264, "c": 10.327}, "sites": [["Ca", "2g", 0, 0.5, 0.2516], ["Pd", "1a", 0, 0, 0], ["Pd", "2g", 0, 0.5, 0.6328], ["Pt", "1b", 0.5, 0.5, 0], ["Ge", "1c", 0.5, 0.5, 0.5], ["Ge", "1d", 0, 0, 0.5], ["Ge", "2g", 0, 0.5, 0.8717]], "relaxed_in": "r²SCAN", "starting_structure": "a calculated one from the Alexandria database"}, "ground_state": {"method": "r²SCAN", "program": "dft", "energy_above_hull_meV_per_atom": 35, "magnetic_order": "none"}, "notes_on_the_results": {"notes": ["The free electrons' plasma energy is 5.15 eV (5.9 across c and 3.2 along c). The plasmon is given for light polarised across c, where the crystal conducts best. That polarisation's ε₁ first rises through zero at 3.08 eV, but with an ε₂ of 5.4 that is too damped to count as a plasmon. The lowest zero that is sharp, or has little loss, is the plasmon at 14.22 eV.", "Up to 8 eV, the mean ε₂ of the transitions between bands has a local peak of 7.3 at 5.0 eV. For light polarised across c, the ε₂ of the transitions between bands is already over 1 at 0.3 eV, the lowest energy that is looked at, so no onset is given. A clear window, in which it stays under 1 just above the plasmon, is looked for only where the plasmon lies under 5 eV.", "At 633 nm, depending on the polarisation, it reflects 72% across c and 69% along c, a contrast of 3 points.", "Between 0.5 and 5 eV, a small sphere of it in water absorbs with its most prominent peak at 2.80 eV, where its cross-section for each volume is 59 μm² per μm³ and ε is −3.2 + 4.4i for the polarisation that absorbs most. The sphere's plasmon needs ε₁ near −3.5 and a small ε₂.", "From 5.49 eV to 6.14 eV, ε₁ is negative for one polarisation and positive for another, and that is the widest of several such stretches. But to count as hyperbolic it has to be larger in size than ε₂ in both, and no such range is 0.05 eV wide. Within that stretch it comes nearest at 5.58 eV, where ε is 0.35 + 6.6i across c and −0.39 + 7.4i along c."]}, "run_times": {"this_property": ["r²SCAN single point with independent-particle optics (10 atoms, 294 k-points, 147-point k-mesh for the optics, 163 bands, k·p interpolation between the k-points): 1.9 min on 4 vCPUs (AMD EPYC)."]}}